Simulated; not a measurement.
{"formula": "NdS", "space_group": "Fm-3m", "property": "relaxed structure and formation energy", "method": {"name": "r²SCAN", "program": "our DFT code", "known_error": "On compounds of trivalent lanthanides with 4f in the core in our tests, it missed measured volumes by 1.5% and five formation enthalpies by 0.1 eV per atom on average. Its competing phases and elements may have used one too. Put on one zero, their energies agreed within 0.13 meV per atom in nine of ten, but about one magnetic run in fifty ended in another state."}, "notes": ["A learned potential took the relaxation's first steps, and DFT finished it. No distortion of lower symmetry was looked for, except any that an order of spins or orbitals brings, so the crystal may be unstable against one.", "The hull is built from a list of measured and predicted phases of these elements, in the same method. Most of those were relaxed by a learned potential and then loosely by DFT, which in a few left the potential's cell as it was.", "The states at the Fermi level are averaged over about 0.1 eV.", "The formation energy is relative to double hcp Nd and orthorhombic S₈.", "Our list of phases has no other structure of this formula, so none was compared.", "Nd is calculated as trivalent, with its 4f electrons held in the core, so their moment and levels are left out. Its PAW file is pslibrary's, regenerated with an added f projector that was set by agreement with VASP.", "Holding 4f in the core leaves false steps in formation energy from one lanthanide to the next. The energy above the hull mostly cancels these steps. A frozen 4f shell overstates the lanthanides' contraction. In our r²SCAN tests against measured cells, insulators' volumes were typically 2% too large with Pr or Nd and 1 to 2% too small with Dy to Tm, against 0.5% too large with Y, La or Lu."], "structure": {"cell": {"a": 5.754}, "sites": [["Nd", "4a", 0, 0, 0], ["S", "4b", 0.5, 0.5, 0.5]], "relaxed_in": "r²SCAN", "before_relaxation": {"source": "a measured one from the Crystallography Open Database", "space_group": "Fm-3m", "cell": {"a": 5.701}, "sites": [["Nd", "4a", 0, 0, 0], ["S", "4b", 0.5, 0.5, 0.5]]}}, "values": {"formation_energy_eV_per_atom": -2.308, "energy_above_hull_meV_per_atom": 0, "band_gap_eV": 0.0, "states_at_fermi_level_per_eV_per_atom": 0.45, "unenhanced_sommerfeld_coefficient_mJ_per_K2_per_mol_of_atoms": 1.06, "density_g_per_cm3": 6.15, "volume_Å3_per_atom": 23.81, "magnetic_order_without_4f_moments": "none", "dimensions_of_bonding": 3, "is_polar": false, "nearest_neighbours_Å": {"Nd–S": 2.88}, "neighbours": {"Nd": "6 S at 2.88 Å [NdS₆ octahedron]", "S": "6 Nd at 2.88 Å"}, "lowest_mixture_of_other_formulas": [{"formula": "Nd5S6", "space_group": "C2/m", "share_of_atoms": 0.5, "formation_energy_eV_per_atom": -2.343, "structure_is_from": "Alexandria"}, {"formula": "Nd6S5", "space_group": "C2/m", "share_of_atoms": 0.5, "formation_energy_eV_per_atom": -2.094, "structure_is_from": "Alexandria"}], "energy_above_that_mixture_meV_per_atom": -89}, "measured": ["Measured at an unlisted temperature: a = 5.701 Å (Russian Journal of Inorganic Chemistry 22, 768, 1977; COD 4031669). The relaxed volume is 2.8% larger.", "The measured magnetic order is antiferromagnetic, in an fcc type II pattern, at 4.2 K, by neutron diffraction (Schobinger-Papamantellos et al., Journal of Physics C Solid State Physics, 1974). The calculation holds the 4f electrons of Nd in the core, and so leaves out their moments.", "The measured melting point is 2473 K (quoted by Cahay et al., arXiv:1107.2547, 2011).", "A real order can be non-collinear, or repeat over a longer distance than any of the few arrangements that are calculated.", "Measured: Sommerfeld coefficient 1.78 mJ/(K²·mol of atoms) (NaCl type, separated from specific heat at medium temperatures).", "Measured: Sommerfeld coefficient 1.78 mJ/(K²·mol of atoms).", "Measured: band gap 0 eV (NaCl type, a metal, no gap).", "Measured: density 6.24 g/cm³ (cubic).", "Measured: density 6.23 g/cm³ (x-ray).", "Measured: density 6.36 g/cm³ (cubic, theoretical density).", "Measured: formation enthalpy -464 kJ/mol (298 K, solution calorimetry).", "Measured: formation enthalpy -108 kcal/mol (298 K).", "Measured: formation enthalpy -111 kcal/mol (298 K).", "Measured: volume 22.92 Å³/atom (diffraction).", "Measured: volume 23.16 Å³/atom (diffraction)."], "notes_on_the_results": {"notes": ["The relaxed crystal is itself among the listed phases, one from the Materials Project, and the Materials Project or the COD lists a sample in its space group.", "No lower state came from starting with parallel spins."]}, "run_times": {"relaxation_and_ground_state": ["Our DFT code, r²SCAN single point, 4 runs (2 atoms): from 4 s (11×11×11 k-mesh, light settings) to 6 s (11×11×11 k-mesh, spin-polarised, light settings) on 4 vCPUs, summing to 20 s.", "Our DFT code, r²SCAN relaxation, 2 runs (2 atoms): 7 s (2,000 k-points, 5 steps) and 9 s (16×16×16 k-mesh, 4 steps) on 4 vCPUs (AMD EPYC).", "Our DFT code, r²SCAN single point with band energies (2 atoms, 1,024 k-points, bands at 145 k-points): 6 s on 4 vCPUs (AMD EPYC).", "Together these used 2.8 vCPU-minutes."]}}